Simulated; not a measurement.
{"material": "amorphous Si₅₀B₃₄Zr₁₆ oxynitride with 5% N", "family": "silicate glasses and oxynitrides", "design": {"base": "Si", "second": "B", "second_percent": 34, "third": "Zr", "third_percent": 16, "fourth": null, "fourth_percent": 0, "nitrogen": 5}, "nominal_atomic_percent": {"B": 12.21, "N": 3.2, "O": 60.89, "Si": 17.95, "Zr": 5.74}, "method": "One cell of this glass, which learned potentials quenched from the melt and DFT then relaxed. One cell's values scatter about the glass's. Springs kept the hot anions from pairing. So fast a quench leaves more disorder than a real glass has, and the composition may really crystallise or unmix. VASP then calculated the cells in r²SCAN+rVV10 at one k-point, without spin. A cell counts as relaxed if no force is over 0.15 eV/Å. A learned potential proposes how the ions follow a strain or a field, and directions in which it slides are pinned. That can leave one cell's modulus a fifth too high. The moduli are Voigt's averages, an upper bound. Neighbours are counted within 1.32 times the cation's usual distance to its three nearest anions, and their means are over the cations. The mean bond length averages each kind of bond's median. The formation energy is from the elements' crystals and molecules, whose runs had their own cutoff and k-meshes, with no correction. The electrons' responses are plain r²SCAN's. The spectrum is of independent electrons on a finer mesh, with the empty bands raised by HSE06's shift. Tauc's line is fitted where α is 30,000 to 200,000 per cm, and no gap is given where it ends well below the cells' lowest transitions. The index is at 633 nm, from ε∞ in a finite field, with that spectrum's dispersion.", "check_against_measurements": {"summary": "Against measurements on dense films and bulk glasses of oxides and oxynitrides, this method's mean error, and its root-mean-square error in a change, were: density 1% low and 5% (45 cases); Young's modulus 18% low and 21% (29 cases); index 1% high and 3% (34 cases); dielectric constant κ 3% low and 37% (76 cases); Tauc gap 13% low and 23% (31 cases, and 1 with no value). Over amorphous materials of all sorts, they were 1% high and 2% for 50 bond lengths, and 1% high and 13% for 53 coordination numbers. No formation energy or thermal conductivity was compared.", "properties": {"density": {"bar": "met", "least_change_taken_as_resolved": "12%"}, "Young's modulus": {"bar": "missed, with an error in a change of 21% (23% among films), against a bar of 11% and 64% for predicting no change", "least_change_taken_as_resolved": "26%"}, "refractive index": {"bar": "missed, with an error in a change of 4.1% among films, against a bar of 3.5% and 19% for predicting no change", "least_change_taken_as_resolved": "7%"}, "dielectric constant κ": {"bar": "missed, with an error in a change of 37% (45% among films), against a bar of 15% and 90% for predicting no change", "least_change_taken_as_resolved": "57%"}, "Tauc gap": {"bar": "missed, with an error in a change of 23%, against a bar of 9% and 39% for predicting no change", "least_change_taken_as_resolved": "26%"}, "mean bond length": {"bar": "missed, with an error in a change of 2.7% among films, against a bar of 2% and 22% for predicting no change", "least_change_taken_as_resolved": "4%"}, "mean coordination number": {"bar": "missed, with an error in a change of 13% (15% among films), against a bar of 10% and 69% for predicting no change", "least_change_taken_as_resolved": "17%"}}}, "atoms_in_the_cell": {"B": 13, "N": 3, "O": 63, "Si": 18, "Zr": 6}, "density_g_per_cm3": 2.746, "youngs_modulus_gpa": 55.072, "mean_coordination": 3.973, "mean_bond_length_angstrom": 1.669, "formation_energy_ev_per_atom": -2.808, "static_dielectric_constant": 5.956, "refractive_index": 1.626, "tauc_gap_ev": 5.322, "bulk_modulus_gpa": 38.2, "shear_modulus_gpa": 21.859, "electronic_dielectric_constant": 2.596, "hse06_gap_between_levels_at_gamma_ev": 4.461, "failures": [], "structure_from_the_learned_potential": {"cubic_cell_side_angstrom": 11.127, "positions_angstrom": {"B": [[1.625, 9.652, 9.563], [2.022, 10.917, 5.326], [8.329, 3.475, 7.978], [5.589, 7.114, 4.251], [6.991, 3.271, 3.488], [10.4, 10.616, 8.81], [8.694, 5.172, 6.27], [1.674, 6.705, 6.585], [5.252, 2.27, 2.156], [7.31, 7.505, 2.261], [3.516, 4.015, 2.816], [4.817, 3.334, 10.154], [5.076, 5.696, 10.358]], "N": [[6.127, 9.939, 2.535], [0.23, 9.696, 9.303], [9.138, 10.943, 9.434]], "O": [[7.512, 0.73, 3.818], [8.19, 4.398, 8.985], [0.735, 8.477, 1.319], [6.919, 8.905, 9.81], [2.655, 7.41, 5.951], [6.423, 6.997, 3.185], [2.334, 8.179, 3.347], [7.599, 0.103, 0.56], [11.043, 5.826, 3.363], [10.103, 9.991, 3.158], [0.439, 2.661, 7.662], [2.936, 9.911, 5.188], [5.296, 1.558, 6.838], [3.809, 4.754, 3.936], [4.4, 8.52, 9.487], [7.902, 9.394, 4.584], [9.152, 9.004, 0.136], [1.94, 8.297, 9.908], [9.481, 1.39, 5.49], [10.916, 3.797, 1.388], [8.586, 7.832, 2.62], [7.588, 0.101, 7.067], [8.423, 6.229, 7.116], [3.394, 8.092, 0.904], [4.541, 4.033, 6.443], [3.015, 2.546, 7.934], [6.247, 3.718, 4.507], [1.795, 6.349, 7.922], [5.187, 10.534, 10.931], [0.504, 3.176, 4.649], [10.127, 1.611, 2.996], [6.498, 2.844, 2.296], [5.133, 1.093, 1.471], [8.7, 6.914, 9.794], [10.467, 5.465, 8.352], [10.321, 0.158, 7.542], [5.209, 4.436, 10.868], [5.764, 10.613, 5.346], [5.421, 10.461, 8.164], [1.698, 1.672, 1.436], [9.368, 5.361, 5.091], [0.557, 6.297, 5.938], [4.705, 8.131, 4.406], [5.308, 3.231, 8.87], [1.506, 1.895, 10.108], [5.589, 6.123, 5.216], [2.328, 10.392, 1.689], [0.464, 6.293, 10.435], [3.943, 2.455, 10.698], [8.434, 3.881, 6.659], [10.09, 7.964, 4.783], [3.776, 6.186, 10.31], [4.127, 2.782, 2.681], [2.548, 10.598, 9.833], [6.146, 6.406, 9.909], [8.378, 3.137, 3.698], [1.162, 0.243, 4.325], [1.523, 4.225, 9.474], [8.458, 2.188, 8.31], [7.04, 7.326, 0.925], [1.879, 0.444, 6.495], [2.641, 4.409, 1.87], [10.34, 0.096, 0.681]], "Si": [[8.756, 0.649, 8.001], [7.262, 7.462, 10.469], [0.801, 5.639, 9.007], [5.015, 4.634, 5.03], [9.176, 8.837, 3.762], [5.506, 9.664, 9.556], [6.73, 10.391, 4.014], [3.394, 7.755, 10.449], [6.133, 10.88, 1.198], [2.25, 8.759, 1.846], [9.001, 10.633, 11.108], [10.602, 6.458, 4.762], [3.148, 8.392, 4.74], [8.872, 1.522, 4.028], [4.539, 2.806, 7.505], [8.908, 5.799, 8.62], [5.987, 0.091, 6.828], [1.625, 2.712, 8.715]], "Zr": [[3.027, 0.724, 0.18], [1.467, 3.478, 0.546], [0.296, 0.123, 2.344], [10.897, 8.166, 10.776], [0.314, 1.627, 5.945], [10.449, 3.906, 3.321]]}}, "structure_relaxed_by_dft": {"cubic_cell_side_angstrom": 11.07, "positions_angstrom": {"B": [[1.598, 9.571, 9.533], [2.018, 10.867, 5.34], [8.279, 3.462, 7.897], [5.583, 7.074, 4.23], [6.917, 3.266, 3.447], [10.342, 10.539, 8.745], [8.652, 5.186, 6.211], [1.711, 6.664, 6.582], [5.208, 2.271, 2.114], [7.273, 7.51, 2.248], [3.457, 4.045, 2.757], [4.865, 3.263, 10.075], [5.055, 5.626, 10.322]], "N": [[6.164, 9.797, 2.49], [0.214, 9.612, 9.243], [9.093, 10.91, 9.368]], "O": [[7.436, 0.731, 3.771], [8.183, 4.373, 8.924], [0.721, 8.438, 1.328], [6.882, 8.85, 9.702], [2.693, 7.368, 5.956], [6.416, 6.948, 3.17], [2.309, 8.126, 3.37], [7.564, 0.15, 0.552], [11.063, 5.814, 3.343], [10.038, 9.991, 3.128], [0.413, 2.627, 7.657], [2.931, 9.867, 5.19], [5.273, 1.552, 6.758], [3.757, 4.765, 3.889], [4.362, 8.444, 9.441], [7.88, 9.349, 4.588], [9.115, 8.999, 0.14], [1.901, 8.204, 9.873], [9.374, 1.393, 5.479], [10.757, 3.798, 1.383], [8.566, 7.799, 2.612], [7.521, 0.036, 7.027], [8.406, 6.237, 7.075], [3.379, 8.053, 0.927], [4.45, 4.017, 6.388], [3.014, 2.502, 7.905], [6.147, 3.656, 4.469], [1.837, 6.3, 7.915], [5.174, 10.461, 10.873], [0.471, 3.178, 4.668], [10.06, 1.641, 2.997], [6.451, 2.861, 2.236], [5.097, 1.035, 1.533], [8.676, 6.887, 9.756], [10.453, 5.463, 8.321], [10.264, 0.126, 7.454], [5.185, 4.362, 10.833], [5.705, 10.534, 5.287], [5.33, 10.4, 8.099], [1.677, 1.71, 1.463], [9.336, 5.387, 5.031], [0.586, 6.27, 5.936], [4.706, 8.099, 4.383], [5.329, 3.251, 8.773], [1.522, 1.865, 10.089], [5.579, 6.081, 5.195], [2.312, 10.35, 1.735], [0.497, 6.189, 10.454], [4.064, 2.299, 10.577], [8.373, 3.893, 6.579], [10.11, 7.972, 4.752], [3.754, 6.119, 10.293], [4.073, 2.818, 2.575], [2.521, 10.502, 9.844], [6.127, 6.331, 9.86], [8.3, 3.15, 3.681], [1.147, 0.248, 4.336], [1.543, 4.174, 9.429], [8.382, 2.167, 8.2], [7.003, 7.323, 0.91], [1.873, 0.454, 6.512], [2.556, 4.443, 1.833], [10.311, 0.164, 0.662]], "Si": [[8.704, 0.628, 7.915], [7.216, 7.422, 10.4], [0.84, 5.599, 8.995], [4.953, 4.617, 4.99], [9.152, 8.815, 3.744], [5.455, 9.601, 9.487], [6.695, 10.309, 3.978], [3.363, 7.688, 10.42], [6.116, 10.799, 1.193], [2.23, 8.715, 1.871], [8.97, 10.626, 11.045], [10.612, 6.461, 4.734], [3.157, 8.351, 4.741], [8.788, 1.532, 4.006], [4.521, 2.793, 7.443], [8.891, 5.783, 8.574], [5.927, 0.069, 6.767], [1.627, 2.66, 8.681]], "Zr": [[3.013, 0.721, 0.209], [1.367, 3.501, 0.547], [0.307, 0.184, 2.341], [10.821, 8.085, 10.742], [0.28, 1.603, 5.928], [10.357, 3.929, 3.335]]}}, "run_times": ["melt and quench on the learned potential PET-MAD-S 1.6 (with VASP's single points, to correct its pressure), 6 runs (98 to 103 atoms): 3,060 to 5,364 s each on 4 vCPUs (AMD EPYC, Intel Xeon).", "r²SCAN+rVV10 relaxation in VASP, 6 runs (98 to 103 atoms): 266 to 481 s each on 16 vCPUs (AMD EPYC, Intel Xeon).", "r²SCAN response to a field in VASP, 4 runs (98 to 103 atoms): 816 to 2,800 s each on 16 vCPUs (AMD EPYC, Intel Xeon).", "r²SCAN+rVV10 force constants in VASP, 4 runs (98 to 103 atoms): 631 to 832 s each on 16 vCPUs (AMD EPYC).", "r²SCAN+rVV10 elastic constants in VASP, 4 runs (98 to 103 atoms): 970 to 1,304 s each on 16 vCPUs (AMD EPYC).", "HSE06 levels in VASP, 4 runs (98 to 103 atoms): 112 to 208 s each on 16 vCPUs (AMD EPYC, Intel Xeon).", "r²SCAN optical spectrum in VASP, 4 runs (98 to 103 atoms): 534 to 1,585 s each on 16 vCPUs (AMD EPYC).", "r²SCAN response to a field in VASP (again, by damped steps, as the Born charges had missed their sum rule), 2 runs (98 to 103 atoms): 1,244 to 2,448 s each on 16 vCPUs (AMD EPYC, Intel Xeon).", "r²SCAN+rVV10 elastic constants in VASP, with no result, 2 runs: 772 to 781 s each on 16 vCPUs (AMD EPYC)."]}